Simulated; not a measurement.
{"formula": "Li6CuF8", "space_group": "I4/mmm", "property": "orbital make-up of the electronic states", "method": {"name": "r²SCAN+U (U = 3 eV on Cu), with Löwdin's projections of the states", "program": "our DFT code", "known_error": "In our tests on eleven compounds of Cr to Ni, VASP's U, which acts on other orbitals than our DFT code's, gave the d states 1 to 9 points more of the valence edge, in one made the lowest empty state another band's, and moved the d states' centre up by up to 0.4 eV and the anion's p down by up to 0.6 in the five where those were compared, while another choice of orbitals often changes a share by 10 to 60% of itself."}, "notes": ["Our DFT code projects the states on free atoms' orbitals, made orthogonal by Löwdin's method, and our own script averages over energy, so counts and shares are approximate.", "A shell's centre is the mean energy of the middle 80% of its filled states, over all its element's atoms, and its marks are the means around their 10% and 90% points. Its count includes its share of the bonds, so a formally empty shell has one too.", "What a shell has below the lowest energy that is counted, as in the 2s bands of N, O and F, is left out, so its count can be short.", "Energies are from the valence-band top, and states are counted down to −12 eV. A shell may have gaps between its marks, so its centre is a mean and needn't be a level. Weight in a distant band can pull a mark far out, and the centre too.", "The U lowers the filled states of the shell that it acts on and raises the empty ones, so these figures depend on its size.", "The shares of the highest filled and the lowest empty state are means over any states that are degenerate with them. Those within 0.3 eV can differ, since a flatter band nearby can outweigh that state.", "The rest of the states lies in shells that aren't named, such as most elements' outer s, or in no orbital, as between the atoms. Most metals' empty p shells aren't projected on, so their neighbours' counts and shares take in part of that weight.", "The remaining notes are on the crystal's structure and ground state.", "In our tests on five chlorides and bromides, the gap in r²SCAN with a U was up to 1.5 eV too narrow. We have tested no fluoride, whose gap may be several eV too narrow.", "r²SCAN+U can choose the wrong magnetic order, or give one to a crystal that really has none.", "With a U, an order of the d orbitals can distort a crystal far more than it really does."], "caution": "The crystal's structure or ground state is in some doubt; see the notes after the results.", "structure": {"cell": {"a": 5.821, "c": 7.973}, "sites": [["Li", "4c", 0, 0.5, 0], ["Li", "8f", 0.25, 0.25, 0.25], ["Cu", "2a", 0, 0, 0], ["F", "4d", 0, 0.5, 0.25], ["F", "4e", 0, 0, 0.2362], ["F", "8h", 0.2469, 0.2469, 0]], "relaxed_in": "r²SCAN+U (U = 3 eV on Cu)", "starting_structure": "a calculated one from the Materials Project"}, "values": {"filled_shells": {"Cu 3d": {"electrons_per_atom": 9.1, "centre_eV": -3.47, "lower_mark_eV": -5.8, "upper_mark_eV": -1.0}, "F 2p": {"electrons_per_atom": 5.8, "centre_eV": -3.47, "lower_mark_eV": -5.1, "upper_mark_eV": -2.3}}, "shares_within_0.3_eV_of_the_valence_band_top_percent": {"Cu 3d": 53, "F 2p": 45, "the rest": 1}, "shares_within_0.3_eV_of_the_conduction_band_bottom_percent": {"Cu 3d": 78, "F 2p": 20, "the rest": 2}, "shares_of_the_highest_filled_state_percent": {"Cu 3d": 50, "F 2p": 48, "the rest": 1}, "shares_of_the_lowest_empty_state_percent": {"Cu 3d": 79, "F 2p": 18, "the rest": 3}}, "ground_state": {"method": "r²SCAN+U", "program": "our DFT code", "energy_above_hull_meV_per_atom": 39, "magnetic_order": "antiferromagnetic"}, "notes_on_the_results": {"notes": ["The remaining notes are on the crystal's structure and ground state.", "The crystal's relaxation began in space group Fm-3m with 15 atoms in the primitive cell, and didn't keep that symmetry.", "The electrons with a U may settle in several states, and this is the lowest that a search found in this cell."]}, "run_times": {"this_property": ["Our DFT code, r²SCAN+U single point with density of states (30 atoms, 100 k-points, 700-point k-mesh for the density of states, spin-polarised): 59 s on 16 vCPUs (Intel Xeon)."]}}